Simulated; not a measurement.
{"formula": "Rh4Sb", "space_group": "I4/m", "property": "plasma frequency and Fermi velocity", "method": {"name": "r²SCAN", "program": "The DFT code and BoltzTraP2 26.3.1", "known_error": "In our tests on 28 metals, its plasma frequencies missed the measured ones by 13% in the median and were mostly too high, most of all in the magnets Fe and FeSn, at 1.7 and 2.6 times the measured."}, "notes": ["BoltzTraP2 interpolated the bands from 1155 irreducible k-points. The sums over the Fermi surface are at 300 K, without spin–orbit coupling. The plasma frequency is Drude's, unscreened. All electrons are taken to have one mean free path λ, which isn't calculated. Correlations that make electrons heavier are left out."], "values": {"plasma_frequency_eV": 3.54, "rms_fermi_velocity_1e5_m_per_s": 2.44, "resistivity_times_mean_free_path_1e-16_ohm_m2": 10.7, "lowest_plasma_frequency_eV": 3.33, "highest_plasma_frequency_eV": 3.93, "resistivity_times_mean_free_path_along_best_axis_1e-16_ohm_m2": 8.78, "resistivity_times_mean_free_path_along_worst_axis_1e-16_ohm_m2": 12.1}, "structure": {"cell": {"a": 6.108, "c": 3.978}, "sites": [["Rh", "8h", 0.1938, 0.3955, 0], ["Sb", "2a", 0, 0, 0]], "relaxed_in": "r²SCAN", "starting_structure": "a calculated one from the Alexandria database"}, "ground_state": {"method": "r²SCAN", "program": "dft", "energy_above_hull_meV_per_atom": 60, "magnetic_order": "none"}, "notes_on_the_results": {"notes": ["The plasma frequency is 3.33 eV in the ab plane and 3.93 along c, with a root mean square of 3.54. On their own k-mesh, these sums have 1.19 states per eV and atom at the Fermi level.", "The resistivity times λ is 12.1 × 10⁻¹⁶ Ω m² in the ab plane and 8.78 along c, with a harmonic mean of 10.7."]}, "run_times": {"this_property": ["r²SCAN single point with band energies, 4 runs (5 atoms, 640 k-points): from 12 s (bands at 168 k-points) to 21 s (bands at 395 k-points) on 4 vCPUs (AMD EPYC), summing to 69 s.", "r²SCAN single point with band energies (5 atoms, 640 k-points, bands at 1,155 k-points): 9 s on 16 vCPUs (AMD EPYC).", "BoltzTraP2, band interpolation and Boltzmann transport, 3 runs (5 atoms, 6 bands): from 4 s (168 irreducible k-points) to 11 s (1,155 irreducible k-points) on 4 vCPUs (Intel Xeon), summing to 21 s.", "Together these used 8.4 vCPU-minutes."]}}